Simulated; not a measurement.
{"formula": "Na14LiBa14N6", "space_group": "Fm-3m", "property": "surface energy and work function", "of": {"face": "(1 1 0)", "termination": "half a plane of Na, with 2 Ba at 0.79 Å, half a plane of Na at 1.21 Å, 2 Ba at 1.80 Å, half a plane of Na at 2.42 Å and 2 N at 2.52 Å beneath it as cut"}, "method": {"name": "r²SCAN on a slab", "program": "dft", "known_error": "In our r²SCAN tests, work functions were 0.2 eV too low on average and up to 0.7 (37 faces of 16 crystals), and five elements' mean surface energies within 21% of measurement; compounds' are untested."}, "notes": ["The surface stress is rough: in our test on one face of a metal, it went from 0.8 to 1.9 N/m with the mesh and the thickness.", "The cut isn't flat, but goes round some atoms.", "The slab is bare and stoichiometric. A learned potential (PET-OMat) chose its cut and starting positions, from which r²SCAN relaxed it. A reconstruction may have been missed, and no other thickness was tried."], "caution": "Some of these results are doubtful; see the notes after them.", "structure": {"cell": {"a": 17.907}, "sites": [["Na", "24d", 0, 0.25, 0.25], ["Na", "32f", 0.3272, 0.3272, 0.3272], ["Li", "4a", 0, 0, 0], ["Ba", "24e", 0.2832, 0, 0], ["Ba", "32f", 0.1019, 0.1019, 0.1019], ["N", "24e", 0.1464, 0, 0]], "relaxed_in": "r²SCAN", "starting_structure": "a calculated one from the Materials Project", "slab": {"atoms": 70, "thickness_A": 12.7, "surface_cell": {"a": 12.66, "b": 17.91, "gamma": 90.0}}}, "values": {"surface_energy_J_per_m2": 0.26, "work_function_eV": 2.34, "tensile_surface_stress_averaged_over_directions_N_per_m": 0.1, "outer_atoms_move_out_from_slab_middle_A": {"Na": -0.44}}, "ground_state": {"method": "r²SCAN", "program": "dft", "energy_above_hull_meV_per_atom": 0, "magnetic_order": "none"}, "notes_on_the_results": {"notes": ["The atoms of so soft a crystal can stay where the learned potential left them, with forces under the limit, so the outer atoms' moves are unsure.", "The cut breaks 5.3 Na–Ba (4.17 Å) and 5.3 Na–Na (3.66 to 3.91 Å) bonds per nm², besides 17.6 Na–Ba (4.42 to 4.52 Å) contacts, for the two new faces together.", "Another cut of this face gives 0.23 J/m²."]}, "run_times": {"this_property": ["The learned potential PET-OMat, first guess at the structure, which DFT may not use (35 atoms): 9 s on 4 vCPUs (Intel Xeon).", "The learned potential PET-OMat, screening and relaxations of candidate slabs, 3 runs (at most 112 atoms): from 64 s (1 face) to 4.9 min (8 faces) on 16 vCPUs (AMD EPYC), summing to 7.3 min.", "r²SCAN relaxation in a fixed cell, 6 runs (9 k-points, cell with vacuum): from 83 s (70 atoms, 4 steps) to 5.1 min (70 atoms, 6 steps) on 16 vCPUs (Intel Xeon), summing to 17 min.", "r²SCAN single point, 9 runs: from 47 s (35 atoms, 25 k-points, cell with vacuum) to 7.0 min (35 atoms, 220 k-points) on 16 vCPUs (Intel Xeon), summing to 28 min.", "Together these used 14 vCPU-hours.", "These runs were for 6 cuts of its faces together."]}}